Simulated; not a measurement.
{"formula": "SrCd2Br6·8H2O", "space_group": "P2_12_12", "property": "band gap under pressure", "method": {"name": "r²SCAN+rVV10, from cells of slightly less and more volume with the shape and atoms relaxed, at 0 K", "program": "dft", "known_error": "In our tests of r²SCAN on nine mostly stiff crystals without moments, the gap's dE/d ln V was on average 1.0 eV from the measured one and its dE/dP 7 meV per GPa, though a soft crystal's error per GPa can be many times that."}, "notes": ["Its molecules, chains or layers are only weakly bound to one another, so the modulus, and any slope per GPa, is rough.", "The remaining notes are on the crystal's structure and ground state.", "The gap in r²SCAN+rVV10 is typically 20 to 30% too narrow, by our tests."], "structure": {"cell": {"a": 4.09, "b": 24.381, "c": 8.686}, "sites": [["Sr", "2a", 0, 0, 0.1904], ["Cd", "4c", -0.0164, 0.3033, 0.3563], ["O", "2a", 0, 0, 0.4841], ["O", "2b", 0, 0.5, 0.01], ["O", "4c", 0.0128, 0.9113, 1.0159], ["O", "4c", 0.0017, 0.351, 0.8824], ["O", "4c", -0.0038, 0.5613, 0.7048], ["H", "4c", -0.0982, 0.973, 0.5525], ["H", "4c", -0.001, 0.5993, 0.7445], ["H", "4c", -0.0328, 0.5643, 0.5939], ["H", "4c", -0.0194, 0.5311, 0.08], ["H", "4c", 0.0213, 0.0898, 0.9052], ["H", "4c", 0.2036, 0.6391, 0.933], ["H", "4c", 0.0053, 0.3113, 0.8699], ["H", "4c", 0.1932, 0.8851, 1.0371], ["Br", "4c", 0.0319, 0.5854, 0.3089], ["Br", "4c", -0.0144, 0.2152, 0.847], ["Br", "4c", -0.0193, 0.1876, 0.4215]], "relaxed_in": "r²SCAN+rVV10", "starting_structure": "a calculated one from the Materials Project"}, "values": {"gap_slope_with_pressure_meV_per_GPa": 67.7, "gap_slope_with_log_volume_eV": -1.83, "least_direct_gap_slope_with_log_volume_eV": -2.92, "hydrostatic_bulk_modulus_GPa": 27.1}, "ground_state": {"method": "r²SCAN+rVV10", "program": "dft", "energy_above_hull_meV_per_atom": 0, "band_gap_eV": 3.68, "magnetic_order": "none"}, "notes_on_the_results": {"notes": ["With 2% less and more volume (steps of 0.02 in ln V), and the shape and atoms relaxed, the pressure changes by +0.57 and −0.51 GPa, which is a bulk modulus of 27.1 GPa. Each 1% of volume changes a by 0.29%, b by 0.32% and c by 0.39%.", "The r²SCAN+rVV10 gap changes by +37 meV when squeezed and by −36 meV when stretched, so dE/d ln V is −1.83 eV and dE/dP is 67.7 meV per GPa.", "The least direct gap changes by +59 meV when squeezed and by −58 meV when stretched, so its dE/d ln V is −2.92 eV and its dE/dP is 108.0 meV per GPa."]}, "run_times": {"this_property": ["r²SCAN+rVV10 relaxation in a fixed cell, 8 runs (66 atoms, 56 k-points): from 31 s (2 steps) to 3.4 min (6 steps) on 16 vCPUs, summing to 15 min.", "r²SCAN+rVV10 single point with band energies, 3 runs (66 atoms, 18 k-points, bands at 28 k-points): 64 s to 1.8 min each on 16 vCPUs (Intel Xeon), summing to 3.9 min.", "Together these used 5.1 vCPU-hours."]}}